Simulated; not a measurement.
{"formula": "SrBi2SnO6", "space_group": "R3", "property": "second-order optical susceptibility", "method": {"name": "r²SCAN perturbation theory to third order, for the electrons at low frequency with the ions held", "program": "The DFT code, with our own scripts for the figures over directions", "known_error": "In our tests on 17 crystals with gaps over 1.5 eV in r²SCAN, a main entry was typically 15% from the one measured with infrared light and at worst 3 times it, in NaNO₂, and small entries were far rougher."}, "notes": ["The response has local fields but no excitons, and keeps r²SCAN's own gap, which is about 3.6 eV on its k-mesh, though a mesh can miss the band edges.", "d is half of χ⁽²⁾, in Voigt's notation with x along a and z along c. Symmetry, and Kleinman's at low frequency, gives the entries that aren't listed, and all change sign in the inverted crystal.", "A powder's d is Kurtz and Perry's root mean square over orientations, which ignores phase matching. The largest d is a size, without its sign.", "Where a cation has a lone pair, as Pb, Bi and Sn can, r²SCAN can greatly overstate the polar distortion, as it did in PbTiO₃ and Sn₂P₂S₆.", "The tests that give the known error had no compound of Bi.", "The values leave out spin–orbit coupling.", "The remaining notes are on the crystal's structure and ground state.", "With spin–orbit coupling a gap in r²SCAN is usually too narrow, so it needn't be nearer the real one than the gap without."], "caution": "The crystal's structure or ground state is in some doubt; see the notes after the results.", "values": {"powder_d_pm_per_V": 7.08, "largest_d_with_pump_and_harmonic_polarised_alike_pm_per_V": 9.77, "light_polarised_for_that_d": "at θ = 57° from z and φ = −16° from x", "d_pm_per_V": {"d31": 6.1, "d33": 3.6, "d22": 2.71, "d11": 2.51}, "refractive_indices_for_light_polarised": {"across c": 2.277, "along c": 2.206}, "miller_ratio_pm_per_V": 0.104}, "structure": {"cell": {"a": 6.002, "c": 15.032}, "sites": [["Sr", "3a", 0, 0, 0], ["Bi", "3a", 0, 0, 0.2215], ["Bi", "3a", 0, 0, 0.7227], ["Sn", "3a", 0, 0, 0.5153], ["O", "9b", 0.0041, 0.4045, 0.7881], ["O", "9b", 0.0768, 0.6665, 0.281]], "relaxed_in": "r²SCAN", "starting_structure": "a calculated one from the Alexandria database"}, "ground_state": {"method": "r²SCAN", "program": "dft", "energy_above_hull_meV_per_atom": 87, "magnetic_order": "none"}, "notes_on_the_results": {"notes": ["Miller's ratio is the powder's d over the cube of the mean linear susceptibility. The run bounds its own numerical error at 0.01 pm/V in an entry of d.", "The remaining notes are on the crystal's structure and ground state.", "In a separate calculation of its elastic constants at 0 K, a strain lowered the structure's energy, so it came out mechanically unstable. These values are for it undistorted.", "Without spin–orbit coupling, a wide gap in r²SCAN of an oxide of Bi is typically within about 10% of the measured edge of absorption."]}, "run_times": {"this_property": ["r²SCAN DFPT Raman tensors and χ⁽²⁾ with their ground state (10 atoms, 3×3×3 k-mesh, further k-points of its own for the field's response): 33 s on 16 vCPUs (AMD EPYC)."]}}